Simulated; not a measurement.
{"formula": "LiCrO3F", "space_group": "C2/m", "property": "refractive index and optical absorption", "method": {"name": "r²SCAN by independent particles, moved to HSE06's gap, without excitons, local fields, phonons or spin–orbit coupling", "program": "dft", "known_error": "In our tests on 54 crystals with direct gaps over 1.2 eV, it missed the refractive index measured below the gap by 3% on average, while Abbe numbers were about a quarter too high, and absorption near the edge was often only half the measured."}, "notes": ["Local fields would lower the index and the absorption most for light polarised perpendicular to its layers. In our tests on four layered semiconductors, that index less the one within the layers was 0.2 to 0.6 too high, so a large birefringence may be half the real one, and a small one many times too small or of the wrong sign.", "The chromate ion also absorbs light below this gap, by an excitation within the ion, so the gap is no edge of absorption. The onsets and the Abbe number are then too high, and the index too low.", "The onsets share the error of HSE06's gap. We have no test on chromates, and in our tests on 35 oxides of other early transition metals with wide gaps, HSE06 lay 1.0 eV above the measured edge of absorption on average.", "Coordinates of k are in the reciprocal axes of the conventional cell.", "The remaining notes are on the crystal's structure and ground state.", "In a chromate or an alkali metal's vanadate, the gap in r²SCAN can be too wide, as four were by 15 to 23% in our tests."], "caution": "The crystal's structure or ground state is in some doubt; see the notes after the results.", "structure": {"cell": {"a": 8.565, "b": 7.794, "c": 4.904, "beta": 89.67}, "sites": [["Li", "4g", 0, 0.1825, 0], ["Cr", "4i", 0.2864, 0, 0.3303], ["O", "4i", 0.1104, 0, 0.2096], ["O", "8j", 0.1227, 0.332, 0.7652], ["F", "4i", 0.2783, 0, 0.6828]], "relaxed_in": "r²SCAN", "starting_structure": "a calculated one from the Open Quantum Materials Database"}, "values": {"refractive_index_at_long_wavelengths": 1.87, "electronic_permittivity": 3.48, "refractive_index_at_589_nm": 1.93, "refractive_index_at_589_nm_by_polarisation": {"nearly perpendicular to the ab plane": 1.7, "at 3° from a": 2.02, "along b": 2.04}, "birefringence_at_long_wavelengths": 0.301, "birefringence_at_589_nm": 0.342, "abbe_number": 19, "onset_of_direct_absorption_at_1_per_μm_eV": 4.45, "onset_above_band_gap_eV": 0.19, "onset_of_direct_absorption_at_10_per_μm_eV": 4.57, "direct_absorption_at_589_nm_per_μm": 0, "efficiency_of_an_ideal_solar_cell_0.5_μm_thick_by_direct_absorption_percent": 0.0}, "ground_state": {"method": "r²SCAN", "program": "dft", "energy_above_hull_meV_per_atom": 52, "magnetic_order": "none"}, "notes_on_the_results": {"notes": ["Every transition is moved up by 1.25 eV, which makes the least direct gap 4.28 eV, as in HSE06. The band gap in HSE06 is 4.25 eV, and without phonons nothing is absorbed between the two.", "The transition across r²SCAN's least direct gap, at the zone-boundary point k = (0, 0, 0.5), is forbidden or nearly so: its Kane energy 2|p|²/m is under 0.01 eV. The first transition at that point whose mean Kane energy is 1 eV or more lies 2.58 eV higher.", "Some polarisation reaches 1 per μm at 4.38 eV, and at 4.53 eV all of them do, a spread of 0.14 eV. The first polarisation lies at 30° from a and the last nearly perpendicular to the ab plane, 68° apart.", "Up to 11 eV, the mean ε₂, smoothed by 0.1 eV, has 8 peaks, of which the lowest in energy and the most prominent are 3.5 at 4.8 eV, 5.8 at 5.3 eV, 5.1 at 6.9 eV and 4.7 at 8.2 eV.", "The remaining notes are on the crystal's structure and ground state.", "The crystal's relaxation moved far from the starting structure."]}, "run_times": {"this_property": ["HSE06 single point (12 atoms, 32 k-points): 12 s on 16 vCPUs (Intel Xeon).", "r²SCAN single point with independent-particle optics (12 atoms, 96 k-points, 48-point k-mesh for the optics, 88 bands, k·p interpolation between the k-points): 51 s on 4 vCPUs (Intel Xeon).", "r²SCAN single point with independent-particle optics (12 atoms, 96 k-points, 1 k-point for the optics, 30 empty bands): 11 s on 4 vCPUs (Intel Xeon).", "Together these used 7.3 vCPU-minutes."]}}